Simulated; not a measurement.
{"property": "adsorption energy", "adsorbate": "Mo(CO)6", "adsorbate_name": "hexacarbonylmolybdenum", "adsorbate_formula": "C6MoO6", "surface": "bare rutile TiO₂(110)", "series": ["Adsorption of compounds of Mo on bare rutile TiO₂(110), changing the ligands", "Adsorption of Mo(CO)6 on rutile TiO₂(110), changing how the surface is ended"], "definition": "The energy of the slab with one adsorbate, less those of the relaxed clean slab and the free adsorbate, so that a negative one means binding. It has no zero-point, thermal or spin–orbit term.", "method": "Plane-wave PAW DFT, with a dipole correction and Gaussian smearing of 0.01 eV, extrapolated to none. r²SCAN+rVV10 relaxed the slabs at a cutoff of 570 eV with a shifted 2×2 mesh. rev-vdW-DF2, RPBE-D3, HSE06-D3 and ωB97M-V are self-consistent single points on those structures, at 510 eV (570 for ωB97M-V). D3 is the dftd3 library's, with zero damping for RPBE and Becke–Johnson damping for HSE06. The free adsorbate is in a box, at Γ, relaxed from a conformer that the learned potential OrbMol chose. The DFT code's cutoffs are the middle of a smooth edge, and its single points have its search for lower electronic states. The slab's runs have no spin, and that with the adsorbate was tested for a magnetic state.", "slab": "The slab was cut from the bulk crystal, with 3 trilayers, of which the lowest is held. Its back has split water, which stands in for the crystal below. Its cell has 78 O, 12 H and 36 Ti, and one adsorbate on one side, which is 0.87 per nm².", "search": "The learned potential PET-MAD with D3 and another learned potential proposed poses from 240 starts and 64 further moves. DFT took a few steps in 10 trials, and went on to relax 4. The search was for the whole molecule, and didn't look for its reactions, whose products may lie much lower. Starts were put in contact, so a barrier may lie between the gas and a structure here.", "known_errors": "Against 25 measured energies of small molecules on bare MgO, TiO₂ and ZnO, r²SCAN+rVV10 passed our check. It missed them by 0.12 eV on average (20% of their mean), always binding too strongly, and changes between like cases by 0.08 eV (23%). The other methods' errors in the energies were 9% in rev-vdW-DF2, 17% in RPBE-D3, 24% in HSE06-D3 and 19% in ωB97M-V. None of those adsorbates had Mo, so this case counts as unchecked. In 76 adsorptions of molecules on silicon and, less often, its oxide and nitride, mostly weak ones, the mean differences from our values corrected to CCSD(T) were 8% (0.05 eV) for r²SCAN+rVV10, 10% for rev-vdW-DF2, 12% for ωB97M-V, 15% for RPBE-D3 and 17% for HSE06-D3. In 70 random cases, two searches that were at least as thorough as this one differed by over 0.05 eV in five (by up to 1.2 eV, or about 50%), and in a sixth only one of them found a minimum with the molecule whole. So a lower structure is missed in a few per cent or more. In 25 cases, 1.3 to 2 times the area moved the energy by 0.02 eV on average (1%), and 0.19 at most. In 27 cases on nine crystalline faces, a slab half as thick again moved it by 0.01 eV on average (1%) and 0.08 at most, but on rutile TiO₂(110) the thickness moved it by up to 0.3 eV (12%).", "notes": ["Binding on this face swings with the number of layers. On the bare slab, split water is bound about 0.1 eV (8%) more strongly than the mean for six and seven layers, and NH₃ within 2% of it. The slab's highest filled level lies in its lower half, about 0.3 eV inside the upper half's gap."], "adsorption_energy_eV": {"r²SCAN+rVV10": -0.89, "rev-vdW-DF2": -0.65, "RPBE-D3": -0.66, "HSE06-D3": -1.06, "ωB97M-V": -0.94}, "agreement": "The 5 functionals agree on the sign. They span 0.41 eV, or 46% of r²SCAN+rVV10's value.", "log10_of_the_desorption_rate_per_s": {"about": "Only an estimate, which takes the binding energy for the barrier. Its prefactor of 1e16 per second is assumed, and could be off by two or three powers of ten. Each 0.1 eV of error in the energy is about another, and r²SCAN+rVV10 mostly binds too strongly, so the true rate is probably higher, and may lie outside the range. A reaction may come first.", "150 °C": {"r²SCAN+rVV10": 5, "range_over_the_functionals": [3, 8]}, "300 °C": {"r²SCAN+rVV10": 8, "range_over_the_functionals": [7, 10]}}, "in_r²SCAN+rVV10": {"geometry": {"about": "A bond here is a distance within 0.4 Å of the sum of two covalent radii, or 0.3 Å with H.", "binding": "2 of its O are each bonded to 1 Ti of the surface.", "bonds_to_the_surface": {"adsorbate O (which had bonds to 1 C) to surface Ti (which had bonds to 5 O)": {"ang": [2.55, 2.55], "bond_index_ICOBI": [0.1, 0.1]}}, "height_of_its_lowest_O_over_the_outermost_O_ang": 1.12, "its_most_changed_bonds_free_and_adsorbed_ang": {"Mo–C": [[2.054, 2.069], [2.054, 2.069], [2.054, 2.046], [2.054, 2.046]]}, "largest_move_in_the_slab_but_for_H_ang": {"O": 0.06}, "shortest_distance_to_its_periodic_images_ang": 6.56}, "parts_of_the_energy_eV": {"straining_the_slab": 0.06, "straining_the_adsorbate": 0.11, "joining_the_two_in_those_shapes": -1.06}, "rVV10's_term_within_the_whole_eV": -0.54, "bader_charges_e": {"net_on_the_adsorbate's_atoms": 0.03, "at_its_closest_bonds_before_and_after": {"adsorbate O (which had bonds to 1 C)": [-1.18, -1.22], "surface Ti (which had bonds to 5 O)": [2.33, 2.34]}}, "dipole_of_the_free_adsorbate_debye": 0.0, "shift_of_the_vacuum_level_on_adsorption_eV": -0.69, "other_relaxed_structures": [{"binding": "2 of its O are each bonded to 1 Ti of the surface.", "closest_bonds": ["adsorbate O (which had bonds to 1 C) to surface Ti (which had bonds to 5 O), 2.48 Å", "adsorbate O (which had bonds to 1 C) to surface Ti (which had bonds to 5 O), 2.49 Å"], "energy_from_the_same_zero_eV": -0.84}, {"binding": "2 of its O are each bonded to 1 Ti of the surface; 1 of its C is bonded to 1 O of the surface.", "closest_bonds": ["adsorbate O (which had bonds to 1 C) to surface Ti (which had bonds to 5 O), 2.00 Å", "adsorbate C (which had bonds to 1 Mo and 1 O) to surface O (which had bonds to 2 Ti), 1.37 Å"], "energy_from_the_same_zero_eV": -0.27}], "structure": {"about": "In Å, from the slab's nearest atom, with z along the outward normal.", "cell_ang": [[10.972, 0.0, 0.0], [3.312, 10.46, 0.0], [0.0, 0.0, 31.0]], "adsorbate": ["Mo -2.38 -1.74 4.35", "C -3.60 -0.07 4.36", "O -4.27 0.84 4.43", "C -1.07 -0.79 3.09", "O -0.26 -0.20 2.53", "C -3.68 -2.70 3.09", "O -4.49 -3.29 2.53", "C -1.25 -0.91 5.85", "O -0.65 -0.47 6.71", "C -3.51 -2.57 5.85", "O -4.11 -3.01 6.71", "C -1.16 -3.41 4.36", "O -0.49 -4.33 4.43"], "nearest_atoms_of_the_slab": ["Ti 0.00 0.00 0.00", "Ti -4.76 -3.48 0.00", "O -1.92 0.11 0.24", "O -4.28 -1.62 0.24", "O -0.47 -1.87 0.24", "O -2.83 -3.60 0.23", "O -4.28 0.85 1.40", "O -0.48 -4.34 1.40", "O 0.48 1.86 0.29", "O -6.68 -3.38 0.29", "O 1.92 -0.11 0.28", "O -5.24 -5.35 0.28", "O -2.85 -6.08 1.41", "O 1.90 -2.60 1.41", "O -1.91 2.60 1.41", "O -6.66 -0.88 1.41", "Ti -2.38 -1.74 -0.07"]}}, "orbital_levels_from_the_vacuum_eV": {"about": "A thin slab's edges differ from a thick crystal's, and may be those of either face. An empty level within 1.2 eV of the vacuum is left out.", "r²SCAN+rVV10": {"clean_slab_over_the_whole_zone": {"highest_filled": -7.53, "lowest_empty": -5.3}, "free_adsorbate": {"highest_filled": -6.56, "lowest_empty": -2.65}, "clean_slab_on_the_mesh": {"highest_filled": -7.59, "lowest_empty": -5.22}, "with_the_adsorbate_on_the_mesh": {"highest_filled": -6.63, "lowest_empty": -4.53, "shares_of_those_on_the_adsorbate": [0.99, 0.0]}}, "HSE06": {"clean_slab_over_the_whole_zone": {"highest_filled": -8.26, "lowest_empty": -4.88}, "free_adsorbate": {"highest_filled": -6.91, "lowest_empty": -2.27}, "clean_slab_on_the_mesh": {"highest_filled": -8.33, "lowest_empty": -4.82}, "with_the_adsorbate_on_the_mesh": {"highest_filled": -6.97, "lowest_empty": -4.15, "shares_of_those_on_the_adsorbate": [0.99, 0.0]}}}, "runs_below": "They are those on the slab with its adsorbate, and any that ran out of memory. The references' had like inputs, and are left out with their warnings. The first steps were stopped after six on purpose, which the DFT code can call a failure.", "run_times": ["relaxations with a learned potential, and not DFT (139 atoms): 39 s on one shared H100.", "search for poses with the learned potential PET-MAD-S 1.6.0 and D3 (139 atoms): 1,251 s on 16 vCPUs (AMD EPYC).", "r²SCAN+rVV10 first steps from several poses in the DFT code, 3 runs (139 atoms): 700 to 2,919 s each on 8 vCPUs (AMD EPYC, Intel Xeon).", "r²SCAN+rVV10 relaxation, 4 runs (139 atoms): 425 to 1,405 s each on 8 vCPUs (Intel Xeon).", "r²SCAN+rVV10 single point, 3 runs (139 atoms): 411 to 638 s each on 16 vCPUs (AMD EPYC, Intel Xeon).", "rev-vdW-DF2 and RPBE single points (139 atoms): 227 s on 8 vCPUs (AMD EPYC).", "HSE06 single point (139 atoms): 2,906 s on 16 vCPUs (Intel Xeon).", "run in the DFT code that needed more memory: 2,351 s on 16 vCPUs (AMD EPYC).", "ωB97M-V single point (139 atoms): 7,052 s on 32 vCPUs (Intel Xeon)."]}